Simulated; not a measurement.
{"formula": "K2LaPaTe4", "space_group": "P2/m", "property": "band gap", "method": {"name": "HSE06, without phonons or spin–orbit coupling", "program": "dft", "known_error": "In our tests HSE06 left no gap in two magnets that are measured to have one of about 1 eV or more."}, "notes": ["The calculation keeps the crystal's symmetry, so it could miss a gap that needs orbitals or charges to order, or atoms to pair.", "The remaining notes are on the crystal's structure and ground state.", "Few compounds of Pa have been made, so a missing competing phase is likelier than usual.", "A partly filled 5f shell has several states in r²SCAN, and a calculation can end in one that is up to 0.1 eV per atom above the lowest, with another gap and another ranking of the magnetic orders. In our tests, r²SCAN's volumes for metals with moments on uranium, plutonium or americium ran from 6% too small to 15% too large.", "The ground state's moments on protactinium are the spins alone, without the orbital moments that spin–orbit coupling brings. The real moments on protactinium, and their order, may be quite different, and in many such metals they vanish.", "DFT can miss strong correlation in the 5f bands of protactinium, so the real states at the Fermi level may be quite different.", "r²SCAN+rVV10 can give a metal moments that are too large, or that the real one lacks, and can choose the wrong order."], "caution": "The crystal's structure or ground state is in some doubt; see the notes after the results.", "values": {"band_gap_eV": 0.0}, "structure": {"cell": {"a": 8.01, "b": 4.542, "c": 8.557, "beta": 107.6}, "sites": [["K", "1a", 0, 0, 0], ["K", "1e", 0.5, 0.5, 0], ["La", "1f", 0, 0.5, 0.5], ["Pa", "1g", 0.5, 0, 0.5], ["Te", "2m", 0.2475, 0, 0.7214], ["Te", "2n", 0.2651, 0.5, 0.2805]], "relaxed_in": "r²SCAN+rVV10", "starting_structure": "a calculated one from the Alexandria database"}, "ground_state": {"method": "r²SCAN+rVV10", "program": "dft", "energy_above_hull_meV_per_atom": 23, "band_gap_eV": 0.0, "band_gap_with_spin_orbit_eV": 0.0, "magnetic_order": "antiferromagnetic", "kind_of_order_is_decided_in_this_method": false}, "notes_on_the_results": {"notes": ["The valence and conduction bands overlap, by at least 0.23 eV.", "The remaining notes are on the crystal's structure and ground state.", "The magnetic order is undecided, since the lowest states are too close to rank with confidence.", "Spin–orbit coupling takes the ground state's density of states at the Fermi level from 0.28 to 0.33 per eV per atom."]}, "run_times": {"this_property": ["HSE06 single point with band energies, 2 runs (16 atoms, 30 k-points, bands at 8 k-points, spin-polarised): 32 to 60 min each on 32 vCPUs (Intel Xeon).", "PBEsol+U single point, 3 runs (16 atoms, 6 k-points, spin-polarised): 33 to 94 s each on 4 vCPUs (Intel Xeon), summing to 2.9 min.", "PBEsol+U search for the lowest filling of the orbitals (16 atoms, 6 k-points, spin-polarised, light settings): 4.4 min on 4 vCPUs (Intel Xeon).", "Together these used 49 vCPU-hours."]}}